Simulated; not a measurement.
{"formula": "Pd2Cu2AgAu2", "space_group": "C2/m", "property": "orbital make-up of the electronic states", "method": {"name": "r²SCAN, with Löwdin's projections of the states", "program": "our DFT code", "known_error": "In our tests on 61 crystals, our DFT code and VASP agreed within 0.05 eV on a centre and 1 point on a share nine times in ten, but another choice of orbitals often changes a share by 10 to 60% of itself, and typically moves a centre by 0.1 eV, or by 0.3 for an early metal's d and 0.7 for a metal's p."}, "notes": ["Our DFT code projects the states on free atoms' orbitals, made orthogonal by Löwdin's method, and our own script averages over energy, so counts and shares are approximate.", "A shell's centre is the mean energy of the middle 80% of its filled states, over all its element's atoms, and its marks are the means around their 10% and 90% points. Its count includes its share of the bonds, so a formally empty shell has one too.", "Energies are from the Fermi level, and states are counted down to −12 eV. A shell may have gaps between its marks, so its centre is a mean and needn't be a level. Weight in a distant band can pull a mark far out, and the centre too.", "Densities of states are of both spins, and are converged to about 5%, except beside narrow peaks and in dips. Those at the Fermi level are averaged over about 0.1 eV, so beside a steep edge they take in its tail.", "These states are calculated without spin–orbit coupling, which would split Au 5d."], "caution": "Some of these results are doubtful; see the notes after them.", "structure": {"cell": {"a": 8.862, "b": 4.01, "c": 5.951, "beta": 95.24}, "sites": [["Pd", "4i", 0.2926, 0, 0.8392], ["Cu", "4i", 0.1357, 0, 0.4294], ["Ag", "2a", 0, 0, 0], ["Au", "4i", 0.413, 0, 0.2971]], "relaxed_in": "r²SCAN", "starting_structure": "a calculated one from the Alexandria database"}, "values": {"filled_shells": {"Pd 4d": {"electrons_per_atom": 9.5, "centre_eV": -2.35, "lower_mark_eV": -5.0, "upper_mark_eV": -1.0}, "Cu 3d": {"electrons_per_atom": 9.8, "centre_eV": -2.34, "lower_mark_eV": -4.0, "upper_mark_eV": -1.3}, "Ag 4d": {"electrons_per_atom": 9.8, "centre_eV": -4.58, "lower_mark_eV": -5.9, "upper_mark_eV": -2.5}, "Au 5d": {"electrons_per_atom": 9.7, "centre_eV": -4.51, "lower_mark_eV": -6.0, "upper_mark_eV": -1.9}}, "states_at_the_fermi_level_per_eV_per_atom": 0.28, "mean_states_per_eV_per_atom_in_ranges_from_the_fermi_level": {"−1.5 to 0 eV": 1.11, "−0.3 to 0 eV": 0.26, "0 to 0.3 eV": 0.29, "0 to 1.5 eV": 0.28}, "shares_at_the_fermi_level_percent": {"Pd 4d": 28, "Cu 3d": 10, "Au 5d": 8, "Ag 4d": 3, "the rest": 52}, "states_at_the_fermi_level_per_eV_per_atom_of_its_element": {"Pd 4d": 0.28, "Cu 3d": 0.096, "Ag 4d": 0.051, "Au 5d": 0.076}}, "ground_state": {"method": "r²SCAN", "program": "our DFT code", "energy_above_hull_meV_per_atom": 37, "magnetic_order": "none"}, "notes_on_the_results": {"notes": ["Within 1.5 eV of the Fermi level the density of states, per eV and atom and averaged over about 0.1 eV, is highest (2.27) at −1.15 eV. Within 1.5 eV of the Fermi level it is lowest (0.25) at −0.35 eV.", "The rest of the states lies in shells that aren't named, such as most elements' outer s, or in no orbital, as between the atoms. At the Fermi level it is so large that the named shells are a poor description. Most metals' empty p shells aren't projected on, so their neighbours' counts and shares take in part of that weight."]}, "run_times": {"this_property": ["Our DFT code, r²SCAN single point with density of states (7 atoms, 600 k-points, 3,564-point k-mesh for the density of states): 47 s on 16 vCPUs (AMD EPYC)."]}}